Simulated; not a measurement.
{"material": "amorphous SiO₂/largely crystalline HfO₂ with an oxide layer of 75% Zr and 25% Na", "family": "dipole layers between amorphous silica and largely crystalline hafnia", "design": {"dopant": "Zr", "codopant": "Na", "share": 25}, "added_cations_1e14_per_cm2": {"Na": 1.81, "Zr": 5.44}, "method": "Learned potentials made this structure. NEP89 quenched the two films, and PET-MAD relaxed them, and then, with every mass set to 25 u, melted the middle of the stack at 5000 K, held it at 3200 K for 4.5 ps, cooled it to 1400 K in 9 ps and then to 100 K, and relaxed it. r²SCAN at 500 eV (PAW, Γ point, dipole correction) then relaxed it for up to 12 steps, towards 0.12 eV/Å. Atoms tagged 0 stayed where the potentials put them, and those tagged 2 moved as one body. The undoped stacks' and crystalline oxides' values were calculated beforehand in the DFT code, with the same PAW files. A threshold shift is the vacuum step of a blank, which is the same stack with a layer of HfO₂, less this stack's.", "check_against_measurements": "This method missed its check: for six elements, differences between mean shifts were 0.32 V off, where 0.25 was allowed and predicting no change gives 0.44. That supports a large change's direction, and not its size. The other quantities are unchecked. No measured shift was compared for Na. No measured shift was compared for Zr.", "limits": "There is no silicon channel, gate metal or fixed charge, and the layer was put at the interface by hand. The potentials have no explicit long-range electrostatics. PET-MAD's energies favour large dipoles more than r²SCAN's do, so it probably exaggerates differences between layers. The slab's free faces can set its gap. The melt's height is fixed by an assumed volume for each oxide, which the added thickness mostly repeats.", "note": "This is one small glass. Its step scatters from glass to glass by 0.6 to 1.2 V, depending on the layer, so only the mean of many is a prediction. A state's shares are as the DFT code divides it among the atoms, and another division would give other shares.", "zero_of_the_shifts": "The blank only adds HfO₂ to HfO₂, which should shift nothing, yet its vacuum step lies 0.26 ± 0.05 V from that of the stack with no layer, for an unknown cause. So the zero of these shifts is unsure by about that much, and those from the blank were mostly more negative than the measured ones.", "threshold_shift_of_all_cells_V": {"mean": -0.462, "standard_error": 0.076, "cells": 128, "mean_from_the_stack_with_no_layer": -0.198}, "r2SCAN": {"vacuum_step_hafnia_less_silica_eV": 1.173, "slab_gap_eV": 3.091, "highest_filled_state_shares": {"O": 0.94, "Si": 0.0, "Hf": 0.06, "Zr": 0.0, "Na": 0.0}, "lowest_empty_state_shares": {"O": 0.65, "Si": 0.26, "Hf": 0.0, "Zr": 0.04, "Na": 0.04}, "threshold_shift_V": -1.627, "largest_force_left_eV_per_angstrom": 0.074, "dopants": {"Na": {"effective_coordination_number": 4.3, "oxygen_bond_angstrom": 2.489, "share_of_its_oxygens_on_Si": 0.5, "share_of_its_oxygens_on_Hf": 0.6}, "Zr": {"effective_coordination_number": 5.14, "oxygen_bond_angstrom": 2.077, "share_of_its_oxygens_on_Si": 0.43, "share_of_its_oxygens_on_Hf": 0.57}}, "Si_O_Si_bridges": 40, "oxygens_on_one_Si": 16, "O_O_bonds": 0}, "structure_from_the_learned_potentials": {"cell_angstrom": [10.5, 10.5, 29.0], "elements": "O O Si Si Si O O O Si O O Si O O Si O Si O Si Si O O O O O Si O Si O O O O Si O Si Si O O Si O O O O Si O O O O O O Si O O Si O O O O O O Si O Si O Si Si O O O Si Si O O O O O O O Hf O O Hf O Hf O Hf Hf O Hf O Hf Hf O O Hf O O O Hf O O O O O O Hf O O Hf O O Hf O O Hf O Hf O Hf O Hf Hf Hf O Hf O Hf O O O Hf O O O O O O O O O Hf O O Hf O O Zr O O Zr Na O O Na Zr O O Zr O Zr O O O O Zr", "tags": "111000111001100110111010000111100000001000100111101011110011111010111000221111211121221112211211222122211221112111112111122122111212121122111112111111111111111111111", "positions_angstrom": [[5.953, 0.391, 10.886], [9.13, 0.578, 10.765], [2.576, 7.151, 10.775], [5.177, 0.056, 6.78], [10.236, 8.836, 7.166], [8.065, 0.122, 8.479], [2.92, 3.466, 12.151], [1.292, 10.336, 10.314], [9.625, 4.309, 13.205], [1.141, 4.42, 7.56], [4.697, 5.555, 5.599], [1.394, 2.937, 11.794], [8.882, 1.029, 13.631], [2.021, 5.082, 5.195], [1.091, 3.98, 5.993], [3.765, 8.177, 10.34], [6.627, 9.894, 17.04], [6.965, 6.523, 6.743], [9.016, 9.989, 9.612], [4.698, 3.968, 9.122], [1.685, 6.448, 9.568], [5.476, 10.496, 8.343], [7.848, 6.762, 9.108], [4.266, 1.364, 6.381], [8.49, 2.088, 6.75], [3.159, 6.142, 5.725], [2.283, 10.496, 5.409], [5.178, 0.948, 9.618], [0.213, 4.051, 11.96], [1.545, 2.399, 10.239], [6.668, 7.055, 11.548], [9.384, 10.019, 6.37], [2.674, 8.983, 5.923], [4.204, 9.258, 6.501], [2.622, 1.268, 6.393], [8.585, 3.684, 6.406], [8.774, 4.814, 7.587], [2.877, 6.382, 7.312], [2.108, 1.024, 9.6], [6.706, 0.15, 6.174], [2.934, 7.616, 5.041], [1.292, 8.655, 6.755], [10.403, 9.61, 12.555], [8.154, 0.487, 6.901], [1.854, 2.555, 5.815], [8.172, 8.861, 10.49], [3.152, 4.337, 8.905], [2.75, 8.923, 16.209], [10.008, 3.187, 14.331], [9.471, 7.399, 6.973], [4.043, 4.635, 11.909], [7.084, 4.106, 5.816], [8.048, 4.248, 12.72], [10.345, 1.627, 14.016], [5.204, 2.442, 9.042], [6.531, 3.166, 14.528], [10.009, 3.853, 5.56], [5.543, 4.683, 7.963], [2.7, 10.127, 12.531], [1.438, 8.016, 11.558], [8.031, 7.208, 10.693], [5.01, 4.462, 10.607], [1.323, 9.686, 11.805], [2.164, 1.002, 7.953], [6.706, 4.482, 13.654], [2.068, 5.464, 8.376], [0.934, 1.704, 12.754], [3.632, 0.685, 10.111], [10.068, 8.633, 16.761], [8.352, 6.4, 7.605], [6.032, 5.204, 6.489], [10.206, 9.215, 8.746], [9.436, 3.32, 22.314], [1.93, 10.18, 21.695], [1.282, 7.652, 14.254], [7.78, 0.978, 20.184], [5.263, 9.674, 17.947], [7.351, 6.655, 18.64], [3.372, 8.581, 22.144], [6.947, 5.894, 14.438], [7.672, 4.362, 20.285], [3.156, 7.473, 14.879], [10.014, 8.664, 23.959], [5.937, 3.602, 21.044], [1.96, 1.585, 23.62], [3.141, 1.544, 21.957], [6.301, 7.659, 13.545], [5.084, 5.706, 21.095], [6.399, 6.31, 16.602], [4.19, 3.362, 22.11], [8.747, 1.401, 22.11], [0.739, 0.015, 19.976], [8.337, 8.356, 13.442], [6.871, 4.736, 22.855], [6.134, 10.495, 21.038], [2.35, 5.151, 20.022], [9.827, 7.014, 22.073], [7.273, 7.727, 23.885], [5.998, 6.6, 22.934], [2.202, 1.716, 20.1], [9.941, 10.155, 21.819], [1.565, 3.536, 21.821], [2.041, 8.632, 23.774], [6.778, 2.125, 22.058], [2.257, 3.485, 18.126], [0.687, 6.907, 23.534], [1.784, 6.796, 21.835], [10.166, 1.749, 20.385], [8.728, 8.298, 18.291], [4.282, 7.936, 13.055], [1.953, 5.011, 23.843], [3.751, 2.143, 18.706], [10.22, 5.072, 20.38], [7.431, 2.825, 17.829], [8.784, 1.59, 18.637], [9.392, 6.689, 11.322], [8.78, 5.224, 22.075], [3.566, 8.335, 20.145], [0.968, 3.474, 19.778], [6.199, 9.656, 12.99], [0.863, 6.74, 19.811], [3.084, 5.157, 22.135], [0.572, 3.369, 23.515], [8.068, 5.236, 16.672], [8.443, 8.523, 22.48], [9.956, 1.404, 23.802], [3.526, 8.611, 18.134], [10.423, 8.648, 19.656], [4.853, 1.418, 20.271], [7.44, 10.317, 22.478], [5.912, 7.288, 19.969], [9.977, 5.194, 23.855], [10.474, 0.561, 18.12], [5.457, 8.372, 21.697], [7.487, 6.864, 21.448], [4.835, 6.871, 18.186], [4.002, 6.747, 23.195], [4.368, 0.004, 22.382], [8.008, 10.328, 17.855], [7.214, 8.364, 16.727], [8.613, 4.86, 18.523], [4.724, 3.785, 19.19], [4.304, 1.916, 16.885], [0.748, 10.254, 23.408], [0.521, 0.799, 15.212], [3.119, 5.955, 11.714], [3.446, 5.218, 17.861], [9.89, 6.494, 18.357], [5.223, 4.675, 16.732], [6.075, 2.592, 16.347], [0.231, 6.21, 16.096], [5.18, 4.768, 13.039], [7.192, 8.928, 19.935], [5.448, 7.716, 8.814], [8.188, 10.212, 12.421], [6.459, 0.579, 15.982], [2.145, 6.987, 18.269], [4.462, 9.552, 11.838], [9.97, 3.368, 18.371], [0.925, 9.981, 16.64], [9.921, 5.713, 13.918], [2.869, 5.88, 16.0], [2.202, 10.101, 18.471], [5.223, 7.504, 15.324], [10.181, 7.498, 13.049]]}, "structure_after_r2SCAN": {"cell_angstrom": [10.5, 10.5, 29.0], "elements": "O O Si Si Si O O O Si O O Si O O Si O Si O Si Si O O O O O Si O Si O O O O Si O Si Si O O Si O O O O Si O O O O O O Si O O Si O O O O O O Si O Si O Si Si O O O Si Si O O O O O O O Hf O O Hf O Hf O Hf Hf O Hf O Hf Hf O O Hf O O O Hf O O O O O O Hf O O Hf O O Hf O O Hf O Hf O Hf O Hf Hf Hf O Hf O Hf O O O Hf O O O O O O O O O Hf O O Hf O O Zr O O Zr Na O O Na Zr O O Zr O Zr O O O O Zr", "tags": "111000111001100110111010000111100000001000100111101011110011111010111000221111211121221112211211222122211221112111112111122122111212121122111112111111111111111111111", "positions_angstrom": [[5.994, 0.358, 10.856], [9.222, 0.564, 10.783], [2.732, 7.118, 10.81], [5.177, 0.056, 6.78], [10.236, 8.836, 7.166], [8.065, 0.122, 8.479], [3.109, 3.434, 12.114], [1.376, 10.305, 10.315], [9.834, 4.294, 13.261], [1.141, 4.42, 7.56], [4.697, 5.555, 5.599], [1.565, 2.93, 11.813], [9.166, 1.007, 13.74], [2.021, 5.082, 5.195], [1.091, 3.98, 5.993], [3.935, 8.132, 10.392], [7.108, 9.907, 17.067], [6.965, 6.523, 6.743], [9.029, 9.995, 9.623], [4.71, 3.966, 9.122], [1.806, 6.433, 9.612], [5.476, 10.496, 8.343], [7.937, 6.757, 9.133], [4.266, 1.364, 6.381], [8.49, 2.088, 6.75], [3.159, 6.142, 5.725], [2.283, 10.496, 5.409], [5.198, 0.946, 9.621], [0.413, 4.06, 12.011], [1.601, 2.395, 10.254], [6.864, 7.01, 11.612], [9.384, 10.019, 6.37], [2.674, 8.983, 5.923], [4.204, 9.258, 6.501], [2.622, 1.268, 6.393], [8.585, 3.684, 6.406], [8.774, 4.814, 7.587], [2.877, 6.382, 7.312], [2.149, 1.022, 9.603], [6.706, 0.15, 6.174], [2.934, 7.616, 5.041], [1.292, 8.655, 6.755], [10.611, 9.598, 12.595], [8.154, 0.487, 6.901], [1.854, 2.555, 5.815], [8.236, 8.856, 10.513], [3.162, 4.313, 8.876], [3.124, 8.905, 16.26], [10.25, 3.191, 14.392], [9.471, 7.399, 6.973], [4.208, 4.633, 11.926], [7.084, 4.106, 5.816], [8.274, 4.212, 12.737], [10.624, 1.631, 14.103], [5.247, 2.451, 9.069], [6.75, 3.13, 14.517], [10.009, 3.853, 5.56], [5.543, 4.683, 7.963], [2.891, 10.096, 12.511], [1.608, 8.004, 11.576], [8.199, 7.204, 10.728], [5.083, 4.547, 10.557], [1.505, 9.67, 11.805], [2.164, 1.002, 7.953], [6.914, 4.449, 13.656], [2.068, 5.464, 8.376], [1.149, 1.702, 12.791], [3.664, 0.715, 10.09], [10.523, 8.666, 16.843], [8.352, 6.4, 7.605], [6.032, 5.204, 6.489], [10.206, 9.215, 8.746], [9.97, 3.338, 22.381], [2.464, 10.198, 21.763], [1.591, 7.578, 14.248], [8.303, 0.972, 20.247], [5.738, 9.682, 17.96], [7.797, 6.654, 18.684], [3.907, 8.598, 22.211], [7.172, 5.85, 14.443], [8.185, 4.363, 20.326], [3.462, 7.441, 14.961], [10.549, 8.682, 24.026], [6.467, 3.623, 21.126], [2.495, 1.603, 23.688], [3.676, 1.562, 22.025], [6.58, 7.667, 13.628], [5.606, 5.731, 21.164], [6.796, 6.315, 16.668], [4.724, 3.38, 22.177], [9.281, 1.419, 22.177], [1.232, 0.034, 20.061], [8.596, 8.328, 13.504], [7.405, 4.754, 22.922], [6.653, 10.519, 21.126], [2.847, 5.171, 20.068], [10.361, 7.032, 22.14], [7.807, 7.745, 23.952], [6.532, 6.618, 23.001], [2.706, 1.728, 20.179], [10.475, 10.173, 21.886], [2.1, 3.554, 21.888], [2.576, 8.65, 23.841], [7.3, 2.127, 22.11], [2.747, 3.479, 18.202], [1.221, 6.924, 23.601], [2.318, 6.814, 21.902], [10.676, 1.775, 20.455], [9.17, 8.305, 18.386], [4.556, 7.915, 13.116], [2.487, 5.029, 23.91], [4.25, 2.161, 18.807], [10.738, 5.083, 20.473], [7.901, 2.82, 17.853], [9.256, 1.609, 18.693], [9.595, 6.742, 11.322], [9.314, 5.242, 22.142], [4.158, 8.376, 20.195], [1.452, 3.48, 19.854], [6.466, 9.653, 12.996], [1.322, 6.752, 19.906], [3.618, 5.174, 22.202], [1.107, 3.386, 23.582], [8.476, 5.25, 16.69], [8.977, 8.541, 22.548], [10.491, 1.421, 23.869], [3.998, 8.636, 18.188], [10.887, 8.66, 19.732], [5.359, 1.422, 20.343], [7.974, 10.335, 22.545], [6.377, 7.311, 20.033], [10.511, 5.212, 23.922], [10.954, 0.588, 18.207], [5.991, 8.39, 21.764], [8.014, 6.893, 21.505], [5.294, 6.878, 18.236], [4.537, 6.765, 23.263], [4.902, 0.022, 22.449], [8.484, 10.343, 17.886], [7.663, 8.365, 16.752], [9.058, 4.871, 18.544], [5.212, 3.806, 19.277], [4.795, 1.876, 16.989], [1.283, 10.271, 23.475], [0.86, 0.83, 15.272], [3.25, 5.944, 11.79], [3.884, 5.235, 17.974], [10.343, 6.496, 18.431], [5.637, 4.677, 16.806], [6.511, 2.592, 16.4], [0.594, 6.249, 16.155], [5.392, 4.708, 13.008], [7.688, 8.935, 19.959], [5.662, 7.634, 9.024], [8.462, 10.203, 12.528], [6.94, 0.587, 15.997], [2.623, 7.031, 18.386], [4.68, 9.513, 11.9], [10.44, 3.397, 18.446], [1.351, 10.02, 16.721], [10.12, 5.709, 13.953], [3.221, 5.884, 16.097], [2.67, 10.099, 18.545], [5.551, 7.521, 15.397], [10.446, 7.466, 13.09]]}, "run_times": ["melt and quench of 2 cells with the learned potential PET-MAD, 64 runs (165 atoms): 2,110 to 6,546 s each on 4 vCPUs (AMD EPYC, Intel Xeon).", "r²SCAN relaxation, 128 runs (165 atoms): 109 to 1,124 s each on 16 vCPUs (AMD EPYC, Intel Xeon).", "HSE06 single point, 4 runs (165 atoms): 453 to 757 s each on 16 vCPUs (AMD EPYC)."]}